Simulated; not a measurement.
{"property": "formation energy and charge levels of a defect in a 2D semiconductor or insulator", "host": "monolayer phosphorene (black phosphorus)", "formula": "P", "defect": "Ru on a site of P", "symbol": "Ru_P", "series": ["Atoms on a site of P, in monolayer phosphorene, with what is put in changing", "Monolayers with Ru on the site of an atom, with the host changing"], "method": "Plane-wave PAW DFT in our DFT code, on a free-standing monolayer that repeats only in its plane, with no symmetry and no vibrations. r²SCAN+rVV10 made 91 rough relaxations in a cell of 48 sites at one k-point, from different sites, remade bonds, random moves and net spins, and from the lowest neutral shapes among 120 relaxations in a learned potential. The search had no starts from the learned potential PET-MAD. In 3,051 other cases its starts gave a neutral form over 0.1 eV (4% of a typical gap) below the other first starts' in 1.0%, and such a form of another defect in 2.4%. That test covered only neutral states. r²SCAN+rVV10 relaxed the lowest few at each charge in the main cell of 144 sites at Γ, and HSE06, which has no dispersion here, relaxed the lowest few of those, and each charge's shape at the next. r²SCAN+rVV10 also tried HSE06's lowest. rev-vdW-DF2 relaxed only r²SCAN+rVV10's lowest, or failing that HSE06's. Each of these three functionals has its own lattice, which is held. Forces were brought under 0.025 eV/Å. The charges from −2 to +2 were tried. The screened hybrid is a single point on HSE06's structure. It is r²SCAN with a share of exact exchange that follows the sheet's calculated screening, from 7% at short range to 100% at long range. Spin–orbit coupling is only in the values that name it, which are single points with any moment along the normal. Each listed charge's lowest state in the main cell was tested by our DFT code's search for lower electronic states. A charged cell is corrected to a lone defect by our own form of the dielectric-slab correction (after Komsa and others, Phys. Rev. X 4, 031044), with r²SCAN+rVV10's static polarisabilities and the far atoms' potentials.", "lab_check_and_known_error": "This kind missed its lab check for levels, sites and ionisation energies, and passed it for the type of doping. The levels were measured by tunnelling in Mo and W dichalcogenides on substrates, while these sheets are free, and are themselves uncertain by 0.1 to 0.35 eV. With spin–orbit shifts added, HSE06's one-electron levels missed 21 measured depths by 0.30 eV on average (14% of the gap, against a mark of 10%), mostly by being shallower, and ordered 87% of clearly different pairs rightly. Its charge transition levels missed 12 by 0.29 eV (15%), the screened hybrid's by 0.27 (14%), and both ordered only 55% rightly. HSE06 had the measured type of doping in 24 of 26 cases, and the site, shape or spin in 10 of 14, some of them measured on thicker crystals, and two hosts' ionisation energies missed by 3% on average. Before doubtful measurements were set aside those were 25 of 29, 10 of 15 and, for three hosts, 6%. No formation energy was checked against a measurement. In r²SCAN+rVV10, and mostly in Mo and W dichalcogenides, a cell about twice as large moved formation energies and levels by 0.02 eV on average (under 1% of the mean energy or gap), though a shallow carrier's can move by 0.2. In that functional VASP repeated 49 formation energies to 0.02 eV on average (0.7% of their mean size), and 99 levels to under 0.01 eV (0.3% of the gap). In 59 cases from across this kind, a search with three times the starts found an HSE06 state that was over 0.1 eV lower (4% of a typical gap) at 10 of 195 charges, by up to 0.85 eV, though at none in a Mo or W dichalcogenide.", "definitions": "A defect counts as named while its guests stay near their sites and no other atom leaves its own by most of a bond. Other defects of the same atoms, such as swaps, weren't searched in full. Charge transition levels are thermodynamic, between the lowest shapes and spins found at each charge, and include the weakly screened energy of charging a sheet in vacuum. Of the band gaps, only the screened hybrid's and G₀W₀'s have that energy too, so a level just beyond another method's edge (a negative depth) can be inside a free sheet's gap. The screened hybrid's depths can be a few tenths of an eV too large, as its gap is mostly wider than G₀W₀'s and lacks spin–orbit coupling. A substrate or a dielectric would narrow the gap, and make donors and acceptors shallower. A carrier spreads over the cell if its mean weight on the outer half of the atoms is over 60% of that on all. A charge that is only such a carrier isn't counted, and a method that doesn't hold a charge has no value for its levels. A defect that is positive at mid-gap acts as a donor, and one that is negative as an acceptor, while a neutral one may still be a deep trap. There two charges are given where a level lies within 0.1 eV, and a neutral defect's spread carrier counts as given up. The screening length is 2π times the in-plane polarisability. One-electron levels are Kohn–Sham eigenvalues above that method's valence band, aligned by the far atoms with no charge correction. They're among the ten bands on either side of the last filled one, less those that spread over the cell. Without spin or spin–orbit coupling each holds two electrons. HSE06's solid reservoirs have r²SCAN+rVV10's cells, which are scaled to its own minimum unless they hold layers, chains or molecules. In a limit that is rich in one of the host's elements, the monolayer sets the other's, and no further compound is considered. A method in which the monolayer is unstable against its elements has no such limits. Heights count from the bent sheet, and nearest atoms are in Å from the defect's middle, with z along the normal. Moments are Hirshfeld's. A small v is a vacancy.", "notes": ["HSE06 suits metals poorly, so its formation energies that rest on metallic Ru are less sure, though the levels don't rest on that. In HSE06, r²SCAN+rVV10 and rev-vdW-DF2 that metal has a cohesion of about 5.3, 6.7 and 7.2 eV an atom.", "In HSE06 and r²SCAN+rVV10 neutral Ru_P is metastable, since the same atoms are lower as another defect, which is described at the end. No barrier between them was calculated, and no other neutral value is of that form.", "Ru_P(-1) bends or strains the whole cell, so its energy depends on the cell's size.", "At the charge +2, r²SCAN+rVV10 didn't hold a further hole at the defect.", "At the charge -2, r²SCAN+rVV10 didn't hold a further electron at the defect.", "In the screened hybrid the charge +1 is stable over less than 0.15 eV, which is within the method's error."], "host_values": {"lattice_constants_Å": {"HSE06": [3.284, 4.583], "r²SCAN+rVV10": [3.288, 4.587], "rev-vdW-DF2": [3.309, 4.541]}, "bonds_in_HSE06_Å": {"P–P": [2.2, 2.23]}, "band_gap_eV": {"HSE06": 1.6, "screened hybrid": 2.15, "r²SCAN+rVV10": 1.03, "rev-vdW-DF2": 0.78, "r²SCAN+rVV10 with spin–orbit coupling": 1.03, "G₀W₀ from r²SCAN, on HSE06's structure": 2.18}, "valence_band_from_the_vacuum_eV": {"HSE06": -5.46, "screened hybrid": -5.76, "r²SCAN+rVV10": -5.2, "rev-vdW-DF2": -5.16, "r²SCAN+rVV10 with spin–orbit coupling": -5.2}, "static_screening_length_in_r²SCAN+rVV10_Å": 32.4}, "formation_energy_when_neutral_eV": {"caution": "Some of these results are doubtful; see the notes after them.", "from hcp Ru and black P": {"HSE06": 1.02, "r²SCAN+rVV10": 1.33, "rev-vdW-DF2": 1.23}, "with P from the monolayer itself": {"HSE06": 1.03, "r²SCAN+rVV10": 1.42, "rev-vdW-DF2": 1.34}, "notes_on_the_results": {"caution": ["At the charge 0 the same atoms were 0.3 eV lower as another defect, in HSE06, which isn't counted."]}}, "charge_with_the_Fermi_level_at_mid_gap": {"HSE06": "0 or -1", "screened hybrid": "0", "r²SCAN+rVV10": "0", "rev-vdW-DF2": "0"}, "charges_stable_within_the_gap": {"HSE06": [0, -1], "screened hybrid": [1, 0, -1]}, "charge_transition_levels": [{"transition": "(+1/0)", "caution": "Some of these results are doubtful; see the notes after them.", "from_the_vacuum_eV": {"HSE06": -5.81, "screened hybrid": -5.75}, "above_the_valence_band_eV": {"HSE06": -0.35, "screened hybrid": 0.01}, "below_the_conduction_band_eV": {"HSE06": 1.95, "screened hybrid": 2.14}, "notes_on_the_results": {"caution": ["At the charge +1 the carrier is lower when spread over the cell in HSE06, where a higher state that holds it is counted. At the charge +1 the same atoms were 0.5 eV lower as another defect, in r²SCAN+rVV10's rough search, which isn't counted. At the charge 0 the same atoms were 0.3 eV lower as another defect, in HSE06, which isn't counted."]}}, {"transition": "(0/-1)", "caution": "Some of these results are doubtful; see the notes after them.", "from_the_vacuum_eV": {"HSE06": -4.61, "screened hybrid": -4.58, "r²SCAN+rVV10": -4.56, "rev-vdW-DF2": -4.64, "r²SCAN+rVV10 with spin–orbit coupling": -4.56}, "above_the_valence_band_eV": {"HSE06": 0.85, "screened hybrid": 1.18, "r²SCAN+rVV10": 0.64, "rev-vdW-DF2": 0.51, "r²SCAN+rVV10 with spin–orbit coupling": 0.64}, "below_the_conduction_band_eV": {"HSE06": 0.75, "screened hybrid": 0.97, "r²SCAN+rVV10": 0.39, "rev-vdW-DF2": 0.27, "r²SCAN+rVV10 with spin–orbit coupling": 0.39}, "notes_on_the_results": {"caution": ["At the charge 0 the same atoms were 0.3 eV lower as another defect, in HSE06, which isn't counted."]}}], "agreement_of_the_methods": "HSE06, r²SCAN+rVV10 and rev-vdW-DF2 agree on the sign of the formation energy from the elements, and span 0.31 eV, or 23% of the largest. HSE06, screened hybrid, r²SCAN+rVV10 and rev-vdW-DF2 agree on its charge at mid-gap, though a level lies close to there. From the vacuum, the 2 functionals' (+1/0) levels span 0.06 eV, or 4% of HSE06's gap. From the vacuum, the 4 functionals' (0/-1) levels span 0.08 eV, or 5% of HSE06's gap.", "states": [{"charge": 1, "method": "HSE06", "net_spin_μB": 2, "structure": "One Ru lies 0.06 Å outwards and 0.60 Å sideways from a site of P, with 5 P at 2.22 (×2), 2.27 and 2.77 (×2) Å. The sheet bends by 0.5 Å across the cell.", "largest_moments_μB": ["Ru 0.69", "P 0.22", "P 0.22", "P 0.13", "P 0.13"], "Bader_charges_e": ["Ru +0.14"], "one_electron_levels_in_the_gap_eV": {"HSE06": ["1.48: up, empty, 75% on P, 25% on Ru", "0.29 (×2): down, empty, 74% on P, 26% on Ru"]}, "charge_correction_eV": 0.58, "nearest_atoms": ["Ru 0.00 0.00 0.68", "P 1.55 1.59 0.66", "P -1.55 1.59 0.66", "P 0.00 -0.23 -1.58", "P 1.57 -2.28 0.47", "P -1.57 -2.28 0.47", "P 1.68 -1.69 -1.68", "P -1.68 -1.69 -1.68", "P 3.38 0.44 0.60", "P -3.38 0.43 0.60"]}, {"charge": 0, "method": "HSE06", "net_spin_μB": 1, "structure": "One Ru lies 0.60 Å sideways from a site of P, with 5 P at 2.23, 2.26, 2.31, 2.74 and 2.76 Å. The sheet bends by 0.5 Å across the cell.", "largest_moments_μB": ["Ru 0.60", "P 0.13", "P 0.09", "P 0.09"], "Bader_charges_e": ["Ru +0.14"], "one_electron_levels_in_the_gap_eV": {"HSE06": ["0.88: down, empty, 57% on P, 43% on Ru"], "r²SCAN+rVV10 with spin–orbit coupling": ["0.30: empty"]}, "nearest_atoms": ["Ru 0.00 0.00 0.65", "P -1.57 1.58 0.69", "P 1.53 1.72 0.77", "P -0.09 -0.21 -1.60", "P 1.52 -2.28 0.57", "P -1.59 -2.25 0.42", "P 1.61 -1.64 -1.57", "P 3.31 0.48 0.62", "P -3.39 0.39 0.53"]}, {"charge": -1, "method": "HSE06", "net_spin_μB": 0, "structure": "One Ru lies 0.12 Å outwards and 0.70 Å sideways from a site of P, with 5 P at 2.26, 2.30 (×2) and 2.60 (×2) Å. The sheet bends by 0.6 Å across the cell.", "Bader_charges_e": ["Ru +0.06"], "one_electron_levels_in_the_gap_eV": {"HSE06": ["0.21: filled, 80% on P, 20% on Ru", "0.27: filled, 77% on P, 23% on Ru"], "r²SCAN+rVV10 with spin–orbit coupling": ["0.25 (×2): filled", "0.32 (×2): filled"]}, "charge_correction_eV": 0.62, "nearest_atoms": ["Ru 0.00 0.00 0.70", "P 1.55 1.70 0.80", "P -1.55 1.70 0.80", "P 0.00 -0.11 -1.56", "P 1.52 -2.08 0.33", "P -1.52 -2.08 0.33", "P 3.34 0.52 0.52", "P -3.34 0.51 0.51"]}], "lowest_neutral_shapes_of_the_search": [{"method": "r²SCAN+rVV10, roughly, in the small cell", "above_the_lowest_eV": 0.0, "net_spin_μB": 1, "structure": "One Ru lies 0.40 Å sideways from a site of P, with 4 P at 2.20, 2.25 (×2) and 2.98 Å. The sheet bends by 0.2 Å across the cell."}, {"method": "r²SCAN+rVV10, roughly, in the small cell", "above_the_lowest_eV": 0.66, "net_spin_μB": 1, "structure": "One Ru lies 1.00 Å inwards and 1.28 Å sideways from a site of P, with 6 P at 2.14, 2.20, 2.30, 2.35, 2.80 and 2.98 Å. Of the host's atoms, these have drawn apart: P–P from 2.25 to 3.41 Å. The sheet bends by 0.2 Å across the cell."}, {"method": "r²SCAN+rVV10, roughly, in the small cell", "above_the_lowest_eV": 0.78, "net_spin_μB": 1, "structure": "One P lies 0.67 Å outwards and 0.94 Å sideways from a site of P, with 2 P at 2.15 and 2.19 Å and 1 Ru at 2.38 Å. From it, that site's other neighbours are 1 P at 3.09 Å. One P lies 0.91 Å beyond the sheet's outer plane of atoms, in a hollow, with 2 P at 2.15 and 2.30 Å and 1 Ru at 2.39 Å. One Ru lies 1.10 Å inwards and 0.34 Å sideways from a site of P, with 6 P at 2.34, 2.38 (×2), 2.40, 2.42 and 2.56 Å. A site of P is empty, and around it P–P is 3.03 Å, against 3.29 Å in the perfect sheet. The sheet bends by 0.2 Å across the cell."}, {"method": "r²SCAN+rVV10, roughly, in the small cell", "above_the_lowest_eV": 1.02, "net_spin_μB": 1, "structure": "One Ru lies 0.87 Å inwards and 0.85 Å sideways from a site of P, with 7 P at 2.32, 2.38, 2.43, 2.46, 2.48, 2.63 and 2.73 Å. The sheet bends by 0.2 Å across the cell."}], "the_same_neutral_atoms_as_another_defect": {"lower_by_eV": {"HSE06": 0.29, "r²SCAN+rVV10": 0.35}, "method": "HSE06", "net_spin_μB": 1, "structure": "One P lies 0.96 Å beyond the sheet's outer plane of atoms, in a hollow, with 2 P at 2.16 and 2.25 Å and 1 Ru at 2.39 Å. One Ru lies 0.61 Å inwards and 0.99 Å sideways from a site of P, with 5 P at 2.26 (×2), 2.31 (×2) and 2.39 Å. A site of P is empty, and around it P–P is 3.30 Å, against 3.50 Å in the perfect sheet. Those two sites are 2.20 Å apart, in one plane of atoms. The sheet bends by 0.8 Å across the cell."}, "run_times": ["r²SCAN+rVV10 single point in our DFT code (48 atoms): 12 s on 4 vCPUs (AMD EPYC).", "r²SCAN+rVV10 rough relaxations of the search, up to eight in turn, in our DFT code, 18 runs (48 atoms): 55 to 1,194 s each on 4 vCPUs (AMD EPYC 9755).", "relaxations with a learned potential, and not DFT (48 atoms): 9 s on one shared H100.", "r²SCAN+rVV10 single point in our DFT code, 4 runs (144 atoms): 32 to 146 s each on 16 vCPUs (AMD EPYC, AMD EPYC 9755).", "r²SCAN+rVV10 relaxation in our DFT code, 8 runs (144 atoms): 198 to 1,152 s each on 16 vCPUs (AMD EPYC 9755, Intel Xeon 6975P-C, Intel Xeon Platinum 8488C).", "HSE06 single point in our DFT code (144 atoms): 13 s on one H200.", "HSE06 relaxation in our DFT code, 10 runs (144 atoms): 19 to 42 s each on one H100.", "r²SCAN+rVV10 search for a lower electronic state in our DFT code, 3 runs (144 atoms): 346 to 780 s each on 16 vCPUs (AMD EPYC 9755).", "HSE06 search for a lower electronic state in our DFT code, 4 runs (144 atoms): 30 to 42 s each on one H100.", "screened hybrid single point in our DFT code (144 atoms): 35 s on one H200.", "screened hybrid single point with a search for a lower electronic state in our DFT code, 3 runs (144 atoms): 67 to 117 s each on one H100.", "rev-vdW-DF2 single point in our DFT code (144 atoms): 20 s on 16 vCPUs (AMD EPYC).", "rev-vdW-DF2 relaxation with a search for a lower electronic state in our DFT code, 3 runs (144 atoms): 202 to 1,020 s each on 16 vCPUs (AMD EPYC 9755).", "r²SCAN+rVV10 spin–orbit single point in our DFT code (144 atoms): 10 s on one H100.", "r²SCAN+rVV10 spin–orbit single point with a search for a lower electronic state in our DFT code, 2 runs (144 atoms): 24 to 30 s each on one H100."]}